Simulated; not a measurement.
{"formula": "Bi2NiO6", "space_group": "P4_2/mnm", "property": "electric field gradients and quadrupole couplings", "method": {"name": "r²SCAN+U (U = 2.4 eV on Ni)", "program": "our DFT code", "known_error": "In our tests on 74 crystals, none a known magnet or with a U, 83 quadrupole couplings lay typically 10% from the measured ones, but small ones can be far off, and in four salts with nearly degenerate d orbitals Fe's Mössbauer splittings were mostly 1.6 to 3 times too large."}, "notes": ["The gradients are for atoms at rest. Vzz is the tensor's principal value of largest size. A coupling is the size of eQVzz/h, for the isotope's tabulated quadrupole moment Q (Stone, IAEA, INDC(NDS)-0833, 2021, and for Bi arXiv:2503.19488). A site's number counts its element's sites in the structure's order. The gradients are calculated with harder PAW data than usual, which can change the gradients at elements other than Bi by about a tenth.", "Spin–orbit coupling is left out, which can move the gradients at and beside Bi. In our tests it moved some heavy elements' by next to nothing, and Bi's in Bi₂Se₃ by over half.", "The gradient at Ni is less sure than the known error says. In our repeats of gradients over 0.3 × 10²¹ V/m² that passed our other checks, our DFT code's and VASP's sizes differed by over a quarter at 17 of 48 sites of Ni and 12 of 44 of Ir, against 4% of all others.", "The gradients are those of the magnetic state, whose order, uneven filling of the orbitals or slight distortion can give a site a gradient or an asymmetry that the structure's symmetry forbids. Where it makes a site's atoms differ, the largest is given. An NQR line leaves out the hyperfine field of that order, which would split it.", "The remaining notes are on the crystal's structure and ground state.", "The ground state's band edges weren't searched for again with spin–orbit coupling, so its gap with that may be too wide. The ground state's two gaps alone don't show whether spin–orbit coupling has inverted the bands.", "In our tests on oxides of divalent Mn or Ni, the gap in r²SCAN with a U was mostly too narrow, by up to 1.8 eV.", "r²SCAN+U can choose the wrong magnetic order, or give one to a crystal that really has none."], "caution": "The crystal's structure or ground state is in some doubt; see the notes after the results.", "structure": {"cell": {"a": 4.83, "c": 9.727}, "sites": [["Bi", "4e", 0, 0, 0.3329], ["Ni", "2a", 0, 0, 0], ["O", "4f", 0.3012, 0.3012, 0], ["O", "8j", 0.309, 0.309, 0.3366]], "relaxed_in": "r²SCAN+U (U = 2.4 eV on Ni)", "starting_structure": "a calculated one from the Materials Project"}, "values": {"sites": {"Bi": {"Vzz_1e21_V_per_m2": -13.6, "asymmetry": 0.74, "Vzz_axis": "along c", "isotope": "209Bi", "quadrupole_coupling_size_MHz": 139, "highest_NQR_line_MHz": 22.1}, "Ni": {"Vzz_1e21_V_per_m2": -0.95, "asymmetry": 0.63, "isotope": "61Ni", "quadrupole_coupling_size_MHz": 3.74, "highest_NQR_line_MHz": 1.99}, "O1": {"Vzz_1e21_V_per_m2": -13.8, "asymmetry": 0.44, "isotope": "17O", "quadrupole_coupling_size_MHz": 8.52, "highest_NQR_line_MHz": 2.47}, "O2": {"Vzz_1e21_V_per_m2": -12.8, "asymmetry": 0.74, "isotope": "17O", "quadrupole_coupling_size_MHz": 7.9, "highest_NQR_line_MHz": 2.18}}}, "ground_state": {"method": "r²SCAN+U", "program": "our DFT code", "energy_above_hull_meV_per_atom": 10, "magnetic_order": "antiferromagnetic"}, "notes_on_the_results": {"notes": ["By Löwdin's projections, Bi's p orbital along the axis of Vzz holds 0.55 electrons, and the two across it 0.55 each on average. These counts move charge from anions to cations, so they compare only between sites with like neighbours, and to about 0.03 electron. So small an imbalance says little about the gradient.", "The remaining notes are on the crystal's structure and ground state.", "The electrons with a U may settle in several states, and this is the lowest that a search found in this cell."]}, "run_times": {"this_property": ["Our DFT code, r²SCAN+U single point with electric field gradients (36 atoms, 192 k-points, spin-polarised, 800 eV cutoff): 6.8 min on 16 vCPUs (AMD EPYC).", "Our DFT code, r²SCAN+U single point (36 atoms, 192 k-points, spin-polarised): 2.8 min on 16 vCPUs (AMD EPYC).", "Together these used 2.6 vCPU-hours."]}}